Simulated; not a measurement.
{"formula": "AgInTe2", "space_group": "Pna2_1", "property": "Seebeck coefficient against doping and temperature", "of": {"carriers": "holes"}, "method": {"name": "Boltzmann equation at a constant relaxation time, on HSE06's bands with spin–orbit coupling, as our own script fitted them to its levels and r²SCAN's", "program": "The DFT code and BoltzTraP2 26.3.1", "known_error": "In our tests on 16 doped crystals with gaps under 1 eV in r²SCAN, it missed 66 measured coefficients by 20 μV/K in the median, and nine in ten by under 70. Our checks add no k-points between the lines that a note describes, so a value can occasionally be off by several times what they show, above all where many bands cross near an edge, as in a supercell."}, "notes": ["Each mass is that of one parabolic band with as many holes and the same conductivity or Seebeck coefficient.", "The values without an axis are for grains of all orientations side by side.", "While one sign of carrier conducts, the coefficient depends on how the relaxation time changes with energy, and not on its length. The second set of values has scattering in proportion to the density of states, which in doped crystals missed measurements by more, nearly always falling short, and sometimes had the wrong sign.", "The highest power factor is sought among the dopings of 10¹⁷ to 10²¹ per cm³ that give the coefficient the carriers' own sign, and leave the Fermi level within 0.5 eV of the gap.", "Doping only moves the Fermi level in the static crystal's bands, which is crude at 10²¹ per cm³. Phonon drag and polarons are left out, and whether the crystal can be so doped or so heated isn't calculated.", "The remaining notes are on the crystal's structure and ground state.", "r²SCAN+rVV10 puts Cu's and Ag's filled d levels too high, so such a compound's gap is typically 0.6 to 1.1 eV too narrow, and can close.", "With spin–orbit coupling a gap in r²SCAN+rVV10 is usually too narrow, so it needn't be nearer the real one than the gap without."], "caution": "Some of these results are doubtful; see the notes after them.", "values": {"net_doping_per_cm3": [1e+18, 1e+19, 1e+20, 1e+21], "seebeck_coefficient_microvolt_per_K": {"300 K": [416, 236, 102, 26], "600 K": [542, 347, 171, 51], "900 K": [562, 407, 219, 75]}, "seebeck_coefficient_with_scattering_by_density_of_states_microvolt_per_K": {"300 K": [null, null, 61, 8], "600 K": [448, 259, 111, 15], "900 K": [61, 320, 153, 25]}, "seebeck_coefficient_by_axis_microvolt_per_K": {"a": {"300 K": [387, 209, 92, 28], "600 K": [520, 327, 160, 54], "900 K": [555, 394, 211, 76]}, "b": {"300 K": [424, 244, 103, 23], "600 K": [546, 351, 172, 46], "900 K": [563, 408, 219, 70]}, "c": {"300 K": [469, 279, 112, 26], "600 K": [567, 370, 181, 52], "900 K": [569, 420, 228, 77]}}, "conductivity_over_relaxation_time_1e18_per_ohm_m_s": {"300 K": [0.054, 0.5, 4.4, 34], "600 K": [0.045, 0.45, 4.2, 33], "900 K": [0.043, 0.42, 4.0, 32]}, "conductivity_over_relaxation_time_by_axis_1e18_per_ohm_m_s": {"a": {"300 K": [0.08, 0.69, 4.8, 34], "600 K": [0.054, 0.53, 4.5, 33], "900 K": [0.047, 0.45, 4.2, 32]}, "b": {"300 K": [0.048, 0.45, 4.2, 33], "600 K": [0.043, 0.42, 4.1, 31], "900 K": [0.041, 0.4, 3.8, 30]}, "c": {"300 K": [0.035, 0.36, 4.2, 36], "600 K": [0.039, 0.4, 4.1, 35], "900 K": [0.041, 0.4, 4.0, 33]}}, "undoped_seebeck_coefficient_microvolt_per_K": {"600 K": -521, "900 K": -343}, "undoped_seebeck_coefficient_with_scattering_by_density_of_states_microvolt_per_K": {"600 K": -718, "900 K": -477}, "undoped_seebeck_coefficient_by_axis_microvolt_per_K": {"a": {"600 K": -462, "900 K": -311}, "b": {"600 K": -524, "900 K": -345}, "c": {"600 K": -572, "900 K": -370}}, "undoped_conductivity_over_relaxation_time_1e18_per_ohm_m_s": {"600 K": 0.00071, "900 K": 0.02}, "undoped_conductivity_over_relaxation_time_by_axis_1e18_per_ohm_m_s": {"a": {"600 K": 0.0007, "900 K": 0.019}, "b": {"600 K": 0.00067, "900 K": 0.019}, "c": {"600 K": 0.00076, "900 K": 0.022}}, "undoped_carriers_of_each_sign_per_cm3": {"600 K": 2300000000000000.0, "900 K": 7.6e+16}, "fermi_level_below_the_valence_band_top_eV": {"300 K": [-0.05, 0.01, 0.12, 0.42], "600 K": [-0.18, -0.06, 0.09, 0.41], "900 K": [-0.33, -0.15, 0.05, 0.39]}, "conductivity_mass_in_electron_masses": {"300 K": [0.52, 0.56, 0.64, 0.83], "600 K": [0.62, 0.63, 0.67, 0.85], "900 K": [0.68, 0.68, 0.7, 0.89]}, "seebeck_mass_in_electron_masses": {"300 K": [0.55, 0.61, 0.79, 0.86], "600 K": [0.73, 0.74, 0.8, 0.86], "900 K": [0.79, 0.79, 0.81, 0.86]}, "highest_power_factor_over_relaxation_time_1e10_W_per_m_K2_s": {"300 K": 4.6, "600 K": 13, "900 K": 23}, "doping_at_that_power_factor_per_cm3": {"300 K": 9e+19, "600 K": 2e+20, "900 K": 3e+20}, "seebeck_coefficient_at_that_power_factor_microvolt_per_K": {"300 K": 108, "600 K": 133, "900 K": 143}, "gap_of_these_bands_eV": 0.85}, "structure": {"cell": {"a": 7.846, "b": 9.11, "c": 7.488}, "sites": [["Ag", "4a", 0.0906, 0.1233, 0], ["In", "4a", 0.0777, 0.626, 0.0045], ["Te", "4a", 0.0786, 0.6299, 0.629], ["Te", "4a", 0.0852, 0.1206, 0.6298]], "relaxed_in": "r²SCAN+rVV10", "starting_structure": "a guess, made by putting other elements into another crystal's structure, and relaxing or resizing it with learned potentials"}, "ground_state": {"method": "r²SCAN+rVV10", "program": "dft", "energy_above_hull_meV_per_atom": 6, "magnetic_order": "none"}, "notes_on_the_results": {"notes": ["The bands are r²SCAN's, corrected by a fit to HSE06's own levels at 35 k-points. Near the edges the fit misses a point that is left out of it by about 2 meV, on average.", "The bands have a gap of 0.85 eV, against a gap of 0.48 eV in r²SCAN with spin–orbit coupling. HSE06 was made self-consistent on a thin k-mesh, which can widen a narrow gap by about 0.05 eV.", "Within 0.3 eV of their top, the valence bands have maxima at Γ (one valley) and at Γ (one valley, 0.06 eV lower).", "The sums count the calculated bands' states within 1.2 eV of the band edges, with BoltzTraP2's limit on the Fermi function's argument (fd._FD_XMAX) set to 60. For the second set, our script finds the mean squared velocity at each energy in bins of 0.005 meV, on up to eight randomly shifted k-meshes.", "BoltzTraP2 interpolated the bands from 412 k-points that symmetry leaves distinct, and misses further points near the edges by about 1 meV. The crystal's lattice planes lie up to 9.1 Å apart, so each k-point near a band edge was put on a line of 12 across the zone, at right angles to those planes. As a check, the sums were repeated with lines of half as many, and with a Fourier series that is smoother from one line to the next, each time with other random shifts. That changes the given tables of Seebeck coefficients and conductivities by 5% or less, with a coefficient's size taken as at least 86 μV/K and at most 500. Any that it changes by over 5%, or doesn't give, is null, as is an axis's coefficient wherever its conductivity is. So is any mass or power factor that rests on one, or itself changes by over 10%, or whose best doping isn't settled.", "The undoped crystal's own electrons and holes change the coefficient by 10 μV/K or more up to 10¹⁸ per cm³ at 900 K, and the second set's often at heavier doping and lower temperature too. Those values hang on the gap, and on giving electrons and holes the same relaxation time.", "The undoped values hang on the gap, and the coefficient above all on the assumption that electrons and holes have the same relaxation time. At 600 and 900 K they hold only for a perfect crystal, since a real one's defects can outnumber so few carriers. At 300 K so few carriers cross the gap that they aren't given.", "The remaining notes are on the crystal's structure and ground state.", "The crystal lies 6 meV per atom above another structure of this formula, a measured one (COD 1509412) in space group I-42d."]}, "run_times": {"this_property": ["r²SCAN single point, 2 runs (16 atoms): 27 s (3×3×3 k-mesh) and 50 s (72 k-points) on 4 vCPUs (AMD EPYC).", "r²SCAN single point with band energies (16 atoms, 54 k-points, bands at 72 k-points): 48 s on 16 vCPUs (AMD EPYC).", "r²SCAN single point with band energies (16 atoms, 54 k-points, bands at 4 k-points): 42 s on 4 vCPUs (AMD EPYC).", "r²SCAN+SOC single point with band energies, 7 runs (16 atoms, 36 k-points): from 28 s (bands at 11 k-points) to 3.7 min (bands at 56 k-points) on 16 vCPUs, summing to 7.5 min.", "Gaussian-process model of a hybrid's correction to the bands, 3 runs: 1 to 2 s each on 4 vCPUs (AMD EPYC), summing to 5 s.", "HSE06+SOC single point with band energies, 5 runs (16 atoms, 8 k-points, bands at 6 k-points, light settings): 5.2 to 8.5 min each on 32 vCPUs (Intel Xeon), summing to 35 min.", "r²SCAN+SOC single point with band energies, 5 runs (16 atoms, 36 k-points): from 4.4 min (bands at 61 k-points) to 5.9 min (bands at 62 k-points) on 16 vCPUs (Intel Xeon), summing to 27 min.", "BoltzTraP2, band interpolation and Boltzmann transport, 3 runs (16 atoms, 20 bands): from 21 s (412 irreducible k-points) to 24 s (315 irreducible k-points) on 4 vCPUs (AMD EPYC), summing to 67 s.", "BoltzTraP2, band interpolation and search for valleys (16 atoms, 20 bands, 111 irreducible k-points): 6 s on 4 vCPUs (AMD EPYC).", "Together these used 28 vCPU-hours."]}}